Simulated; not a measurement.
{"formula": "Zr3MnRh2", "space_group": "P4/mmm", "property": "altermagnetism and spin splitting", "method": {"name": "r²SCAN", "program": "dft", "known_error": "Its classing of a given order agreed with a second analysis for all 137 antiferromagnets in our tests, so it is as sure as the calculated order and structure."}, "notes": ["The remaining notes are on the crystal's structure and ground state.", "r²SCAN can give a metal moments that are too large, or that the real one lacks, and can choose the wrong order."], "structure": {"cell": {"a": 3.269, "c": 10.107}, "sites": [["Zr", "1a", 0, 0, 0], ["Zr", "2g", 0, 0, 0.3269], ["Mn", "1d", 0.5, 0.5, 0.5], ["Rh", "2h", 0.5, 0.5, 0.1566]], "relaxed_in": "r²SCAN", "starting_structure": "a calculated one from the Alexandria database"}, "values": {"is_altermagnet": false, "largest_spin_moment_within_a_sphere_μB": 3.51}, "ground_state": {"method": "r²SCAN", "program": "dft", "energy_above_hull_meV_per_atom": 59, "magnetic_order": "antiferromagnetic"}, "notes_on_the_results": {"notes": ["In the calculated order, spins are parallel out to 9.81 Å, and opposed in all of the Mn–Mn pairs at 10.11 Å and in none at 10.34 Å. The real crystal's pattern can be another.", "It isn't an altermagnet, since a translation takes one spin's atoms to the other's, which makes the two spins' bands the same at every k-point. None of the orders that were searched is one."]}}